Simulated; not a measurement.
{"formula": "Fe2HfSb", "space_group": "P6_3/mmc", "property": "altermagnetism and spin splitting", "method": {"name": "r²SCAN", "program": "dft", "known_error": "Its classing of a given order agreed with a second analysis for all 137 antiferromagnets in our tests, so it is as sure as the calculated order and structure."}, "notes": ["The values leave out spin–orbit coupling.", "The remaining notes are on the crystal's structure and ground state.", "r²SCAN puts the magnetic metals Cr, Fe and Co too low in energy beside many of their compounds, so one that has been made can seem unstable, most of all where that element is among its competing phases.", "r²SCAN can give a metal moments that are too large, or that the real one lacks, and can choose the wrong order."], "structure": {"cell": {"a": 4.3, "c": 8.152}, "sites": [["Fe", "4f", "1/3", "2/3", 0.6035], ["Hf", "2c", "1/3", "2/3", 0.25], ["Sb", "2a", 0, 0, 0]], "relaxed_in": "r²SCAN", "starting_structure": "a calculated one from the Alexandria database"}, "values": {"is_altermagnet": false, "largest_spin_moment_within_a_sphere_μB": 2.18, "best_other_order_less_best_altermagnet_meV_per_magnetic_atom": -228}, "ground_state": {"method": "r²SCAN", "program": "dft", "energy_above_hull_meV_per_atom": 193, "magnetic_order": "antiferromagnetic"}, "notes_on_the_results": {"notes": ["In the calculated order, spins are parallel out to 2.39 Å, and opposed in 1/3 of the Fe–Fe pairs at 3.00 Å and in 2/3 at 4.30 Å. The real crystal's pattern can be another.", "It isn't an altermagnet, since a translation takes one spin's atoms to the other's, which makes the two spins' bands the same at every k-point. Of the orders that were searched, the best altermagnet lies 228 meV per Fe higher. That compares the best order of each sort on the structure and k-points of the search's rougher runs, and so leaves out what each gains by relaxing."]}}